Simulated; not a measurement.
{"formula": "CuAgZnGa", "space_group": "F-43m", "property": "orbital make-up of the electronic states", "method": {"name": "r²SCAN, with Löwdin's projections of the states", "program": "our DFT code", "known_error": "In our tests on 61 crystals, our DFT code and VASP agreed within 0.05 eV on a centre and 1 point on a share nine times in ten, but another choice of orbitals often changes a share by 10 to 60% of itself, and typically moves a centre by 0.1 eV, or by 0.3 for an early metal's d and 0.7 for a metal's p."}, "notes": ["Our DFT code projects the states on free atoms' orbitals, made orthogonal by Löwdin's method, and our own script averages over energy, so counts and shares are approximate.", "A shell's centre is the mean energy of the middle 80% of its filled states, over all its element's atoms, and its marks are the means around their 10% and 90% points. Its count includes its share of the bonds, so a formally empty shell has one too.", "In our tests against measurement (in arXiv:1505.05245 and arXiv:2007.11150), r²SCAN put the d states of Zn and Cd 1.6 to 3.2 eV too high.", "Energies are from the Fermi level, and states are counted down to −12 eV, or −17 for Zn 3d, Ga 4s and Ga 4p. A shell may have gaps between its marks, so its centre is a mean and needn't be a level. Weight in a distant band can pull a mark far out, and the centre too.", "Densities of states are of both spins, and are converged to about 5%, except beside narrow peaks and in dips. Those at the Fermi level are averaged over about 0.1 eV, so beside a steep edge they take in its tail.", "The rest of the states lies in shells that aren't named, such as most elements' outer s, or in no orbital, as between the atoms. Most metals' empty p shells aren't projected on, so their neighbours' counts and shares take in part of that weight."], "values": {"filled_shells": {"Cu 3d": {"electrons_per_atom": 9.8, "centre_eV": -3.6, "lower_mark_eV": -4.5, "upper_mark_eV": -2.8}, "Ag 4d": {"electrons_per_atom": 9.8, "centre_eV": -6.07, "lower_mark_eV": -7.4, "upper_mark_eV": -4.5}, "Zn 3d": {"electrons_per_atom": 10.0, "centre_eV": -8.16, "lower_mark_eV": -8.4, "upper_mark_eV": -7.3}, "Ga 4s": {"electrons_per_atom": 1.4, "centre_eV": -7.23, "lower_mark_eV": -9.9, "upper_mark_eV": -1.7}, "Ga 4p": {"electrons_per_atom": 3.1, "centre_eV": -3.9, "lower_mark_eV": -7.9, "upper_mark_eV": -0.8}}, "states_at_the_fermi_level_per_eV_per_atom": 0.19, "mean_states_per_eV_per_atom_in_ranges_from_the_fermi_level": {"−1.5 to 0 eV": 0.24, "−0.3 to 0 eV": 0.2, "0 to 0.3 eV": 0.18, "0 to 1.5 eV": 0.26}, "shares_at_the_fermi_level_percent": {"Ga 4p": 43, "Ga 4s": 11, "Cu 3d": 7, "Ag 4d": 5, "Zn 3d": 1, "the rest": 33}, "states_at_the_fermi_level_per_eV_per_atom_of_its_element": {"Cu 3d": 0.055, "Ag 4d": 0.04, "Zn 3d": 0.005, "Ga 4s": 0.08, "Ga 4p": 0.32}}, "structure": {"cell": {"a": 6.14}, "sites": [["Cu", "4a", 0, 0, 0], ["Ag", "4b", 0.5, 0.5, 0.5], ["Zn", "4c", 0.25, 0.25, 0.25], ["Ga", "4d", 0.75, 0.75, 0.75]], "relaxed_in": "r²SCAN", "starting_structure": "a calculated one from the Open Quantum Materials Database"}, "ground_state": {"method": "r²SCAN", "program": "our DFT code", "energy_above_hull_meV_per_atom": 121, "magnetic_order": "none"}, "notes_on_the_results": {"notes": ["Within 1.5 eV of the Fermi level the density of states, per eV and atom and averaged over about 0.1 eV, is highest (0.35) at the upper end of that range. Within 1.5 eV of the Fermi level it is lowest (0.18) at +0.20 eV."]}, "run_times": {"this_property": ["Our DFT code, r²SCAN single point with density of states (4 atoms, 10×10×10 k-mesh, 19×19×19 k-mesh for the density of states): 59 s on 4 vCPUs (Intel Xeon)."]}}